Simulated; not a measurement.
{"material": "P6₃/mmc C(0001) on Pmmn Cu₃Al(001)", "family": "joints between two conductors", "design": {"substrate": "Cu3Al", "film": "C P6_3/mmc", "fit": 1}, "method": "One abrupt interface between two stoichiometric slabs in vacuum, at 0 K, with the film strained to the substrate. Indices are on the axes of each space group's standard setting. Each crystal was relaxed beforehand in r²SCAN+rVV10 in VASP. The learned potential PET-MAD ranked its faces and endings, and with D3 chose the arrangement, and but for magnetic metals and some other magnets set the film's thinning and inner displacements and each slab's far face, which DFT holds as they are. r²SCAN+rVV10 in our DFT code (PAW, 480 eV, dipole correction) relaxed up to 6 Å on each side of the interface, and the same atoms of each slab alone, for up to three pairs of endings. The values are those of the pair with the highest work of separation less the cost of its two cuts, which is the potential's less what the bare slabs gain in DFT.", "check_against_measurements": {"summary": "The works were compared with published values for 30 pairs. The 6 pairs of solid elements, whose values rest on estimated surface energies, were 0.27 J/m² off (root mean square), but the 24 of a metal on a carbide, nitride or boride, mostly measured as liquid drops and then raised by 28% (the median by which the solid metals' calculated surface energies exceed their liquids' measured surface tensions), were 1.3 J/m² too high on average, and their differences hardly beat predicting none (1.15 against 1.26 J/m²). The work functions of 41 faces, nearly all of elements, were 0.31 eV off, and 0.11 eV too low on average. Works between other compounds, and the distance, are unchecked. About a fifth of the library was added after this comparison: most of its magnets, ordered alloys and semimetals, every crystal of over 24 atoms, and those with Pr, Nd or a noble gas.", "properties": {"work of separation": {"bar": "missed, with an error in a change of 1.18 J/m², against a bar of 0.45 and 1.44 for predicting no change", "least_change_taken_as_resolved": "1.45 J/m²"}, "contact potential": {"bar": "missed, with an error in a change of 0.41 eV, against a bar of 0.30 and 0.82 for predicting no change", "least_change_taken_as_resolved": "0.45 eV"}}}, "warnings": ["Nothing tests how far the two crystals would react in time, or whether this interface could be grown. Other faces, endings or oxygen contents can give very different values."], "caution": "Some of these results are doubtful; see the notes after them.", "substrate": {"formula": "Cu3Al", "space_group": "Pmmn", "lattice_lengths_A": [4.175, 5.096, 4.498], "face": "(001)", "cells_in_the_ending": 1, "outer_planes_before_relaxing": "Cu₂, CuAl at 0.8 Å, CuAl at 2.3 Å", "on_the_relaxed_bare_face": "each element's outermost atom lies at a depth of 0.0 Å for Cu and 0.6 Å for Al", "bare_work_function_eV": 4.84}, "film": {"formula": "C", "space_group": "P6_3/mmc", "lattice_lengths_A": [2.456, 2.456, 6.64], "face": "(0001)", "cells_in_the_ending": 1, "outer_planes_before_relaxing": "C₂, C₂ at 3.3 Å", "note": "The lattice lengths are the unstrained crystal's, and the bare levels the strained film's.", "bare_work_function_eV": 4.35}, "fit": "4 cells of C(0001) on 1 of Cu₃Al(001), with [1-100] along [100], in 21.3 Å² and 56 atoms; the film is strained by +3.8% and −1.8% in the plane and +0.3% along its normal", "values": {"work_of_separation_J_per_m2": 0.47, "shortest_distance_across_A": 2.95, "contact_potential_eV": -0.49}, "standard_errors": {"contact_potential_eV": 0.2}, "definitions": {"work_of_separation_J_per_m2": "The energy to part the interface into two relaxed slabs, with the film still strained.", "shortest_distance_across_A": "The shortest distance between an atom of the substrate and one of the film.", "contact_potential_eV": "The film's work function less the substrate's, on the bare faces that join.", "standard_errors": "Rough allowances for tied endings, a field in a slab, charge in r²SCAN's bands or a semimetal's gap on the k-mesh. They aren't statistical, and leave out the method's own error."}, "search": ["the learned potential PET-MAD, with D3's dispersion, relaxed 32 placings of 2 pairs of endings, and has a work of separation of 0.46 J/m² for this one", "Cu₃Al ends, before relaxing and in one cell of its face, in Cu₂, CuAl at 0.8 Å, CuAl at 2.3 Å", "C ends, before relaxing and in one cell of its face, in C₂, C₂ at 3.3 Å"], "other_endings": ["in the same DFT with Cu₃Al ending in CuAl, Cu₂ at 0.8 Å, Cu₂ at 2.2 Å, which ranks 0.06 J/m² behind: contact potential −0.20 eV and work of separation 0.43 J/m², with a bare work function of 4.55 eV for Cu₃Al and C–Al nearest across (its joined cell's furthest atom, of C, moved 1.14 Å)"], "bonding": "shortest distance across 2.95 Å (C–Cu, the film's atom first); contacts within 1.17 times their covalent radii and 0.7 Å of both atoms' shortest: none", "structure": {"cell_A": [[4.175, 0.0, 0.0], [0.0, 5.096, 0.0], [0.0, 0.0, 38.4]], "symbols": "Cu Cu Cu Al Al Cu Cu Cu Cu Cu Cu Al Al Cu Cu Cu Cu Cu Cu Al Al Cu Cu Cu C C C C C C C C C C C C C C C C C C C C C C C C C C C C C C C C", "substrate_atoms": 24, "positions_from_the_learned_potential_A": [[2.09, 1.26, 6.79], [2.09, 3.83, 6.79], [4.18, 5.09, 7.39], [4.17, 2.55, 7.31], [2.09, 5.1, 8.93], [2.09, 2.55, 8.94], [4.18, 1.28, 9.64], [4.17, 3.81, 9.64], [2.09, 1.28, 11.12], [2.09, 3.82, 11.11], [0.0, 0.0, 11.84], [0.0, 2.55, 11.86], [2.09, 0.0, 13.31], [2.09, 2.55, 13.32], [0.0, 1.27, 14.07], [0.0, 3.82, 14.07], [2.09, 1.27, 15.52], [2.09, 3.83, 15.52], [0.0, 0.0, 16.26], [0.0, 2.55, 16.31], [2.09, 0.01, 17.79], [2.09, 2.55, 17.79], [0.0, 1.28, 18.47], [4.17, 3.82, 18.47], [2.48, 2.55, 31.61], [3.88, 2.55, 31.61], [2.39, 2.56, 28.07], [3.08, 3.84, 28.07], [2.42, 2.54, 24.59], [3.82, 2.54, 24.59], [2.27, 2.54, 21.16], [2.96, 3.81, 21.16], [2.48, 0.0, 31.61], [3.88, 0.0, 31.61], [2.39, 0.01, 28.07], [3.08, 1.29, 28.07], [2.42, 5.09, 24.59], [3.82, 5.09, 24.59], [2.27, 5.09, 21.17], [2.96, 1.26, 21.16], [0.39, 3.83, 31.61], [1.79, 3.83, 31.61], [0.3, 3.84, 28.07], [0.99, 0.01, 28.07], [0.33, 3.81, 24.58], [1.74, 3.81, 24.59], [0.19, 3.81, 21.14], [0.88, 5.09, 21.16], [0.39, 1.28, 31.61], [1.79, 1.28, 31.61], [0.3, 1.29, 28.07], [0.99, 2.56, 28.07], [0.33, 1.27, 24.58], [1.74, 1.26, 24.59], [0.19, 1.26, 21.14], [0.88, 2.54, 21.15]], "relaxed_positions_A": [[2.09, 1.26, 6.79], [2.09, 3.83, 6.79], [4.18, 5.09, 7.39], [4.17, 2.55, 7.31], [2.09, 5.1, 8.93], [2.09, 2.55, 8.94], [4.18, 1.28, 9.64], [4.17, 3.81, 9.64], [2.09, 1.28, 11.12], [2.09, 3.82, 11.11], [0.0, 0.0, 11.84], [0.0, 2.55, 11.86], [2.09, 0.0, 13.31], [2.09, 2.55, 13.32], [-0.0, 1.27, 14.07], [-0.0, 3.82, 14.07], [2.08, 1.28, 15.54], [2.08, 3.82, 15.54], [-0.01, -0.0, 16.25], [-0.01, 2.55, 16.28], [2.07, -0.0, 17.82], [2.07, 2.55, 17.79], [-0.02, 1.28, 18.42], [4.16, 3.81, 18.42], [2.34, 2.53, 31.6], [3.74, 2.53, 31.6], [2.25, 2.54, 28.06], [2.94, 3.82, 28.06], [2.46, 2.54, 24.69], [3.86, 2.54, 24.69], [2.3, 2.54, 21.38], [2.99, 3.82, 21.37], [2.34, -0.01, 31.6], [3.74, -0.01, 31.6], [2.25, -0.0, 28.06], [2.94, 1.27, 28.06], [2.46, 5.09, 24.69], [3.86, 5.09, 24.69], [2.3, 5.09, 21.38], [2.99, 1.27, 21.37], [0.26, 3.81, 31.6], [1.66, 3.81, 31.6], [0.17, 3.82, 28.06], [0.85, -0.0, 28.06], [0.37, 3.82, 24.69], [1.77, 3.82, 24.69], [0.22, 3.82, 21.36], [0.9, 5.09, 21.37], [0.26, 1.26, 31.6], [1.66, 1.26, 31.6], [0.17, 1.27, 28.06], [0.85, 2.54, 28.06], [0.37, 1.27, 24.69], [1.77, 1.27, 24.69], [0.22, 1.27, 21.36], [0.9, 2.54, 21.37]], "largest_force_eV_per_A": 0.019}, "notes_on_the_results": {"warnings": ["C has few states at its Fermi level, which its faces, strain or doping can therefore move, and it's calculated without spin–orbit coupling. On this k-mesh its slab shows a gap of 0.40 eV, within which that level is unsure, and the standard errors allow half of it."]}, "run_times": ["structure search with the learned potential PET-MAD and D3 (56 atoms): 192 s on 16 vCPUs (AMD EPYC).", "r²SCAN+rVV10 relaxation of a slab in our DFT code, 5 runs (24 to 56 atoms): 31 to 122 s each on 16 vCPUs (AMD EPYC, Intel Xeon).", "r²SCAN+rVV10 single point of a slab in our DFT code, 5 runs (24 to 56 atoms): 68 to 271 s each on 16 vCPUs (AMD EPYC, Intel Xeon)."]}